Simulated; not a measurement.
{"formula": "NaPuO3", "space_group": "Pnma", "property": "band gap", "method": {"name": "HSE06, without phonons or spin–orbit coupling", "program": "dft", "known_error": "We have no test on such magnets, and in our tests on four magnetic dioxides of actinides HSE06 missed the measured gap by 0.3 eV on average."}, "notes": ["Spin–orbit coupling, which is left out, splits a partly filled f shell, and may change this gap markedly.", "The remaining notes are on the crystal's structure and ground state.", "A partly filled 5f shell has several states in r²SCAN, and a calculation can end in one that is up to 0.1 eV per atom above the lowest, with another gap and another ranking of the magnetic orders.", "r²SCAN puts the filled 5f levels of plutonium too high and the empty ones too low, so the real gap may be much wider than r²SCAN's, as it was by 1.5 to 2 eV in our tests of three dioxides.", "r²SCAN can choose the wrong magnetic order, or give one to a crystal that really has none."], "caution": "The crystal's structure or ground state is in some doubt; see the notes after the results.", "values": {"band_gap_eV": 1.94, "gap_type": "direct", "valence_top_at": "Γ", "conduction_bottom_at": "Γ", "least_direct_gap_eV": 1.94, "band_gap_with_spin_orbit_eV": null}, "structure": {"cell": {"a": 5.838, "b": 8.195, "c": 5.729}, "sites": [["Na", "4c", 0.0367, 0.25, 0.4899], ["Pu", "4a", 0, 0, 0], ["O", "4c", 0.4573, 0.25, 0.5999], ["O", "8d", 0.2106, 0.5562, 0.6917]], "relaxed_in": "r²SCAN", "starting_structure": "a calculated one from the Open Quantum Materials Database"}, "ground_state": {"method": "r²SCAN", "program": "dft", "energy_above_hull_meV_per_atom": 66, "band_gap_eV": 0.63, "band_gap_with_spin_orbit_eV": 0.64, "magnetic_order": "ferromagnetic"}, "notes_on_the_results": {"notes": ["Both edges belong to the majority spin.", "HSE06 with spin–orbit coupling isn't set up here for magnets. The change that the coupling makes in r²SCAN would leave a gap of 1.95 eV, but what it does to this partly filled shell there needn't hold in HSE06.", "The remaining notes are on the crystal's structure and ground state.", "The ground state's moments on plutonium are the spins alone, without the orbital moments that spin–orbit coupling brings. The real moments on plutonium, and their order, may be quite different, or they may vanish.", "The gap depends on the magnetic order: on the k-points of the final runs in r²SCAN, an order with opposed spins at +13.0 meV per Pu has a gap about 0.3 eV wider than the given order's."]}, "run_times": {"this_property": ["HSE06 single point with band energies, 2 runs (20 atoms, 36 k-points, bands at 7 k-points, spin-polarised): 11 to 12 min each on 16 vCPUs (Intel Xeon).", "PBEsol+U single point, 2 runs (20 atoms, 8 k-points, spin-polarised): 17 to 36 s each on 4 vCPUs (Intel Xeon).", "PBEsol+U search for the lowest filling of the orbitals (20 atoms, 8 k-points, spin-polarised, light settings): 1.8 min on 4 vCPUs (Intel Xeon).", "Together these used 6.2 vCPU-hours."]}}